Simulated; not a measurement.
{"material": "amorphous Ge₃₄As₂₈Te₃₈", "family": "infrared chalcogenide glasses", "design": {"base": "Ge", "second": "As", "second_percent": 28, "third": "Te", "third_percent": 38, "fourth": null, "fourth_percent": 0}, "nominal_atomic_percent": {"As": 28.0, "Ge": 34.0, "Te": 38.0}, "method": "One cell of this glass, which learned potentials quenched from the melt and DFT then relaxed. One cell's values scatter about the glass's. The melts were cooled under a load, which was chosen to bring six trial glasses near their measured densities. So fast a quench leaves more disorder than a real glass has, and the composition may really crystallise or unmix. VASP then calculated the cells in r²SCAN+rVV10 at one k-point, without spin. A cell counts as relaxed if no force is over 0.15 eV/Å. A learned potential proposes how the ions follow a strain or a field, and directions in which it slides are pinned. That can leave one cell's modulus a fifth too high. The moduli are Voigt's averages, an upper bound. Neighbours are counted within 0.4 Å of the sum of their covalent radii but not across four-membered rings, and their means are over the atoms. The mean bond length averages each kind of bond's median. The formation energy is from the elements' crystals and molecules, whose runs had their own cutoff and k-meshes, with no correction. The electrons' responses are plain r²SCAN's. The spectrum is of independent electrons on a finer mesh, with the empty bands raised by HSE06's shift. Tauc's line is fitted where α is 100,000 to 400,000 per cm. The index is at 1550 nm, from that spectrum alone. The index leaves out the defects' absorption, below the Tauc gap or under 0.25 eV in r²SCAN. A nearly gapless cell's index can be a fifth from the others'.", "check_against_measurements": {"summary": "Against measurements on chalcogenide films and glasses, this method's mean error, and its root-mean-square error in a change, were: density 3% low and 4% (32 cases, and 1 with no value); Young's modulus 14% low and 20% (32 cases); index 7% high and 11% (18 cases); dielectric constant κ 4% high and 24% (8 cases, and 2 with no value); Tauc gap 22% low and 29% (27 cases). Over amorphous materials of all sorts, they were 1% high and 2% for 50 bond lengths, and 1% high and 13% for 53 coordination numbers. Between like materials the Tauc gap did no better than predicting no change. There were too few cases to judge dielectric constant κ. No formation energy or thermal conductivity was compared.", "properties": {"density": {"bar": "met", "least_change_taken_as_resolved": "10%"}, "Young's modulus": {"bar": "missed, with an error in a change of 20%, against a bar of 13% and 44% for predicting no change", "least_change_taken_as_resolved": "22%"}, "refractive index": {"bar": "missed, with an error in a change of 11%, against a bar of 3.5% and 22% for predicting no change", "least_change_taken_as_resolved": "13%"}, "mean bond length": {"bar": "missed, with an error in a change of 2.7% among films, against a bar of 2% and 22% for predicting no change", "least_change_taken_as_resolved": "4%"}, "mean coordination number": {"bar": "missed, with an error in a change of 13% (15% among films), against a bar of 10% and 69% for predicting no change", "least_change_taken_as_resolved": "17%"}}, "failed": {"Tauc gap, between like materials": "an error in a change of 29%, against a bar of 9% and 24% for predicting no change"}}, "atoms_in_the_cell": {"As": 28, "Ge": 34, "Te": 38}, "density_g_per_cm3": 5.407, "youngs_modulus_gpa": 33.236, "mean_coordination": 3.0, "mean_bond_length_angstrom": 2.59, "formation_energy_ev_per_atom": 0.066, "bulk_modulus_gpa": 24.786, "shear_modulus_gpa": 13.018, "failures": [], "structure_from_the_learned_potential": {"cubic_cell_side_angstrom": 14.267, "positions_angstrom": {"As": [[11.72, 2.279, 10.889], [12.306, 6.737, 8.39], [0.155, 2.901, 13.322], [0.321, 7.244, 5.115], [3.534, 11.125, 9.587], [13.028, 12.07, 1.26], [7.422, 13.226, 3.113], [6.422, 4.466, 0.891], [1.445, 4.07, 7.305], [3.358, 4.884, 13.175], [14.133, 6.151, 0.467], [5.491, 8.368, 13.377], [8.905, 13.603, 10.904], [13.246, 9.268, 12.193], [0.774, 13.286, 0.449], [1.553, 4.313, 0.52], [5.743, 1.779, 9.673], [10.82, 13.832, 8.069], [6.031, 6.586, 4.066], [0.793, 10.665, 11.19], [2.703, 6.836, 4.552], [12.569, 4.267, 14.241], [4.445, 11.799, 7.403], [8.289, 2.399, 12.912], [14.129, 11.228, 8.923], [5.563, 13.621, 4.789], [8.216, 5.844, 14.155], [10.088, 12.275, 6.284]], "Ge": [[6.087, 2.812, 11.887], [6.591, 13.771, 10.148], [12.963, 0.553, 7.266], [5.152, 11.997, 11.216], [0.404, 6.355, 7.388], [13.635, 0.286, 4.66], [0.051, 10.334, 2.387], [7.465, 2.579, 4.216], [7.126, 6.664, 6.392], [9.319, 1.778, 10.751], [4.893, 8.938, 9.5], [0.211, 7.135, 12.49], [4.194, 10.094, 0.431], [10.927, 7.117, 4.509], [0.519, 13.613, 8.603], [1.645, 13.358, 4.644], [5.721, 1.722, 5.857], [11.984, 13.247, 3.234], [11.939, 8.233, 10.398], [7.549, 8.176, 0.461], [9.25, 9.493, 7.442], [11.655, 3.067, 2.581], [9.986, 5.212, 8.61], [6.915, 8.483, 2.82], [9.665, 13.677, 4.24], [3.103, 8.785, 6.145], [7.393, 4.81, 3.126], [3.347, 4.872, 5.879], [13.904, 1.177, 0.721], [4.049, 6.296, 9.787], [0.216, 12.845, 12.301], [11.938, 12.176, 9.552], [10.514, 10.527, 2.221], [11.808, 4.59, 11.894]], "Te": [[12.472, 11.588, 5.379], [2.721, 7.564, 12.106], [5.705, 9.153, 6.848], [3.618, 13.885, 2.956], [11.789, 8.665, 6.687], [10.04, 1.928, 4.88], [4.434, 6.161, 1.054], [9.394, 5.167, 5.984], [1.961, 8.105, 8.536], [4.222, 12.489, 13.596], [10.21, 10.216, 9.924], [12.381, 8.566, 2.333], [1.656, 9.265, 0.571], [6.767, 9.936, 11.397], [6.277, 5.372, 11.464], [10.338, 6.758, 11.877], [5.395, 5.013, 7.546], [12.989, 5.218, 4.694], [2.628, 14.073, 7.04], [11.897, 13.073, 12.017], [1.343, 10.687, 4.712], [4.08, 2.19, 13.407], [2.719, 3.789, 9.529], [6.862, 12.797, 7.751], [8.012, 14.088, 13.34], [9.285, 9.981, 14.155], [11.282, 0.945, 0.853], [8.021, 2.57, 8.641], [8.836, 9.59, 4.147], [9.735, 5.483, 2.109], [5.029, 10.278, 2.901], [0.204, 2.303, 3.063], [1.486, 0.341, 10.826], [7.2, 1.271, 1.957], [14.058, 5.238, 10.769], [8.297, 7.325, 8.91], [4.022, 3.028, 4.176], [12.427, 2.936, 8.417]]}}, "structure_relaxed_by_dft": {"cubic_cell_side_angstrom": 14.247, "positions_angstrom": {"As": [[11.817, 2.191, 10.766], [12.303, 6.708, 8.341], [0.091, 2.885, 13.457], [0.414, 7.371, 5.015], [3.502, 11.065, 9.523], [12.89, 12.152, 1.228], [7.323, 13.194, 3.082], [6.401, 4.54, 0.99], [1.426, 3.956, 6.926], [3.318, 4.753, 13.195], [14.099, 6.185, 0.368], [5.458, 8.291, 13.41], [8.812, 13.497, 10.912], [13.237, 9.307, 12.177], [0.741, 13.332, 0.505], [1.508, 4.332, 0.601], [5.747, 1.885, 9.8], [10.83, 13.849, 8.049], [6.235, 6.675, 4.289], [0.823, 10.732, 11.247], [2.813, 7.06, 4.537], [12.457, 4.32, 14.171], [4.504, 11.61, 7.314], [8.454, 2.303, 13.026], [14.125, 11.241, 8.99], [5.435, 13.632, 4.747], [8.166, 5.72, 13.967], [10.019, 12.25, 6.339]], "Ge": [[6.234, 2.825, 12.039], [6.497, 13.794, 10.166], [12.991, 0.488, 7.206], [5.085, 11.975, 11.163], [0.342, 6.223, 7.194], [13.621, 0.248, 4.64], [14.218, 10.359, 2.28], [7.31, 2.583, 4.239], [7.378, 6.282, 6.45], [9.379, 1.67, 10.791], [4.849, 8.879, 9.652], [0.243, 7.145, 12.353], [4.174, 10.063, 0.442], [10.977, 7.111, 4.247], [0.573, 13.602, 8.571], [1.599, 13.213, 4.676], [5.482, 1.761, 5.781], [11.908, 13.242, 3.26], [11.963, 8.285, 10.348], [7.577, 8.101, 0.438], [9.348, 9.518, 7.343], [11.52, 3.052, 3.025], [10.138, 5.17, 8.691], [6.989, 8.511, 2.828], [9.546, 13.622, 4.279], [3.076, 8.876, 6.319], [7.432, 4.846, 3.191], [3.37, 4.947, 5.677], [13.854, 1.24, 0.941], [3.892, 6.269, 9.848], [0.188, 12.925, 12.317], [11.914, 12.184, 9.569], [10.496, 10.606, 2.118], [11.843, 4.556, 11.782]], "Te": [[12.35, 11.525, 5.389], [2.766, 7.666, 12.064], [5.705, 9.063, 7.024], [3.479, 13.812, 2.921], [11.814, 8.596, 6.621], [9.849, 1.86, 5.017], [4.397, 6.207, 0.975], [9.694, 5.076, 6.041], [1.91, 7.828, 8.579], [4.128, 12.445, 13.541], [10.18, 10.223, 9.923], [12.266, 8.577, 2.093], [1.626, 9.228, 0.536], [6.736, 9.928, 11.378], [6.439, 5.393, 11.631], [10.384, 6.787, 11.869], [5.338, 4.905, 7.485], [13.128, 5.364, 4.239], [2.667, 13.974, 7.021], [11.822, 13.066, 12.045], [1.258, 10.578, 4.638], [4.171, 2.253, 13.589], [2.644, 3.624, 9.166], [6.756, 12.95, 7.708], [8.155, 13.948, 13.441], [9.117, 10.112, 14.123], [11.222, 1.117, 1.122], [8.052, 2.619, 8.773], [8.844, 9.776, 4.113], [9.814, 5.3, 2.128], [4.974, 10.186, 2.917], [0.32, 2.314, 3.287], [1.361, 0.487, 10.79], [7.138, 1.269, 1.958], [14.082, 5.228, 10.631], [8.352, 7.279, 8.745], [4.087, 3.182, 3.895], [12.382, 2.902, 8.246]]}}, "run_times": ["melt and quench on a learned NEP in LAMMPS, and an anneal on PET-MAD-S 1.6, 6 runs (100 atoms): 698 to 1,151 s each on 4 vCPUs (AMD EPYC, Intel Xeon).", "r²SCAN+rVV10 relaxation in VASP, 6 runs (100 atoms): 418 to 1,253 s each on 16 vCPUs (AMD EPYC, Intel Xeon).", "r²SCAN response to a field in VASP, 4 runs (100 atoms): 1,344 to 3,322 s each on 16 vCPUs (AMD EPYC, Intel Xeon).", "r²SCAN+rVV10 force constants in VASP, 4 runs (100 atoms): 587 to 820 s each on 16 vCPUs (AMD EPYC).", "r²SCAN+rVV10 elastic constants in VASP, 6 runs (100 atoms): 793 to 1,405 s each on 16 vCPUs (AMD EPYC, Intel Xeon).", "HSE06 levels in VASP, 4 runs (100 atoms): 145 to 276 s each on 16 vCPUs (AMD EPYC, Intel Xeon).", "r²SCAN optical spectrum in VASP, 4 runs (100 atoms): 542 to 740 s each on 16 vCPUs (AMD EPYC, Intel Xeon)."]}